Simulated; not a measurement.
{"formula": "Sc2RhGa3", "space_group": "P6_3/mmc", "property": "electric field gradients and quadrupole couplings", "method": {"name": "r²SCAN", "program": "dft", "known_error": "In our tests on 74 crystals, none a known magnet or with a U, 83 quadrupole couplings lay typically 10% from the measured ones, but small ones can be far off, and in four salts with nearly degenerate d orbitals Fe's Mössbauer splittings were mostly 1.6 to 3 times too large."}, "notes": ["The gradients are for atoms at rest. Vzz is the tensor's principal value of largest size. A coupling is the size of eQVzz/h, for the isotope's tabulated quadrupole moment Q (Stone, IAEA, INDC(NDS)-0833, 2021).", "The gradients are those of the magnetic state, whose order, uneven filling of the orbitals or slight distortion can give a site a gradient or an asymmetry that the structure's symmetry forbids. Where it makes a site's atoms differ, the largest is given. An NQR line leaves out the hyperfine field of that order, which would split it."], "caution": "Some of these results are doubtful; see the notes after them.", "structure": {"cell": {"a": 5.26, "c": 8.326}, "sites": [["Sc", "4f", "1/3", "2/3", 0.0555], ["Rh", "2a", 0, 0, 0], ["Ga", "6h", 0.8312, 0.6624, 0.25]], "relaxed_in": "r²SCAN", "starting_structure": "a calculated one from the Open Quantum Materials Database"}, "values": {"sites": {"Sc": {"Vzz_1e21_V_per_m2": 0.6, "asymmetry": 0.0, "isotope": "45Sc", "quadrupole_coupling_size_MHz": 3.19, "highest_NQR_line_MHz": 0.684}, "Rh": {"Vzz_1e21_V_per_m2": 3.54, "asymmetry": 0.0}, "Ga": {"Vzz_1e21_V_per_m2": -6.95, "asymmetry": 0.22, "Vzz_axis": "along c", "isotope": "69Ga", "quadrupole_coupling_size_MHz": 28.8, "highest_NQR_line_MHz": 14.5}}}, "ground_state": {"method": "r²SCAN", "program": "dft", "energy_above_hull_meV_per_atom": 36, "magnetic_order": "ferrimagnetic", "kind_of_order_is_decided_in_this_method": false}, "notes_on_the_results": {"notes": ["By Löwdin's projections, Ga's p orbital along the axis of Vzz holds 1.00 electrons, and the two across it 0.77 each on average. These counts move charge from anions to cations, so they compare only between sites with like neighbours, and to about 0.03 electron. In our tests such counts followed large changes of a gradient, but not always those of about 10%.", "At Sc and Rh, a coarser mesh of k-points may change the gradient by up to a quarter, or by 0.04 × 10²¹ V/m² where it is small.", "The remaining notes are on the crystal's structure and ground state.", "The magnetic order is undecided, since the lowest states are too close to rank with confidence. DFT often gives a metal weak moments that the real one lacks, so this one's may not be real."]}, "run_times": {"this_property": ["r²SCAN single point with electric field gradients, 2 runs (12 atoms, spin-polarised): 25 s (600 k-points) and 33 s (1,152 k-points) on 16 vCPUs (AMD EPYC).", "r²SCAN single point (12 atoms, 600 k-points, spin-polarised): 25 s on 16 vCPUs (AMD EPYC).", "Together these used 22 vCPU-minutes."]}}